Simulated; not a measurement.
{"formula": "Sr3Ni4Ir2As6", "space_group": "Immm", "property": "Bader charges", "method": {"name": "r²SCAN, with Bader's analysis of the density", "program": "our DFT code", "known_error": "In our tests on over 100 crystals, our DFT code's and VASP's mean charges of an element differed by 0.01 e in the median, and by about 0.3 e at most, in perchlorates, where our DFT code's match a calculation with all the electrons."}, "notes": ["Sites are numbered by element in the order of the structure's list, and are given only where an element's atoms differ by 0.05 e or more.", "A Bader charge is not an oxidation state: in a salt it's usually smaller, and in an alloy it also counts how the atoms share the space.", "Our own script averages the atoms' charges, and gives any maximum of the density on a bond between two like atoms of a non-metal or metalloid to those atoms.", "Electrons between the atoms, as in an electride, count as an atom's unless the density has a maximum there.", "The values leave out spin–orbit coupling."], "values": {"mean_charges_e": {"Sr": 1.44, "Ni": 0.01, "Ir": -0.67, "As": -0.5}, "charges_of_unlike_sites_e": {"As1": -0.37, "As2": -0.57}, "mean_basin_volumes_Å3": {"Sr": 18.8, "Ni": 13.3, "Ir": 21.8, "As": 22.2}}, "structure": {"cell": {"a": 4.119, "b": 11.144, "c": 12.488}, "sites": [["Sr", "2a", 0, 0, 0], ["Sr", "4i", 0, 0, 0.3292], ["Ni", "8l", 0, 0.2444, 0.1505], ["Ir", "4h", 0, 0.2546, 0.5], ["As", "4g", 0, 0.3618, 0], ["As", "8l", 0, 0.3477, 0.3198]], "relaxed_in": "r²SCAN", "starting_structure": "a calculated one, made by putting other elements into a structure from the Materials Project or the Crystallography Open Database and relaxing it with the learned potential PET-OMat"}, "ground_state": {"method": "r²SCAN", "program": "our DFT code", "energy_above_hull_meV_per_atom": 30, "magnetic_order": "none"}, "run_times": {"this_property": ["Our DFT code, r²SCAN single point with Bader charges (15 atoms, 288 k-points): 20 s on 16 vCPUs (AMD EPYC)."]}}